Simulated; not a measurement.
{"formula": "Al3Cm3Si3O12N2", "space_group": "C2", "property": "relaxed structure and formation energy", "method": {"name": "r²SCAN", "program": "dft", "known_error": "On compounds of Pa to Cm in our tests, with or without rVV10, it missed over 50 measured formation enthalpies by 0.07 to 0.08 eV per atom and 147 volumes by 2.2% on average."}, "notes": ["DFT took every step of the relaxation. No distortion of lower symmetry was looked for, except any that an order of spins or orbitals brings, so the crystal may be unstable against one.", "The values with spin–orbit coupling rest on a further run, with no atom moved and the spins started along c. All the others leave it out. With Pa to Cm we haven't tested the coupling's effect on the formation energy against measurement, and it can differ much between functionals and between programs.", "The hull is built from a list of measured and predicted phases of these elements, in the same method. Most of those were relaxed by a learned potential and then loosely by DFT, which in a few left the potential's cell as it was.", "In our tests the cohesive energies of Th to Cm missed by up to 1 eV per atom.", "The density takes Cm's mass number as 247.", "A label such as Al1 counts that element's sites, in the structure's order.", "Our list of phases has no other structure of this formula, so none was compared.", "Nearly all the compounds of Cm from which the hull is built are copies of like elements' compounds, so a missing competing phase is likelier than usual.", "Curium has no stable isotope, so this crystal is radioactive.", "The gap in r²SCAN is typically 20 to 30% too narrow, by our tests.", "With spin–orbit coupling a gap in r²SCAN is usually too narrow, so it needn't be nearer the real one than the gap without.", "r²SCAN can choose the wrong magnetic order, or give one to a crystal that really has none."], "caution": "Some of these results are doubtful; see the notes after them.", "structure": {"cell": {"a": 13.495, "b": 8.077, "c": 4.877, "beta": 91.07}, "sites": [["Al", "2a", 0, 0, 0], ["Al", "4c", 0.1099, 0.1248, 0.47], ["Cm", "2a", 0, 0.415, 0], ["Cm", "4c", 0.203, 0.7815, 0.008], ["Si", "2b", 0, 0.7359, 0.5], ["Si", "4c", 0.1696, 0.5003, 0.4578], ["O", "4c", 0.0316, 0.1724, 0.7471], ["O", "4c", 0.0608, 0.8457, 0.7349], ["O", "4c", 0.118, 0.9854, 0.195], ["O", "4c", 0.1588, 0.3139, 0.3198], ["O", "4c", 0.1674, 0.4867, 0.7905], ["O", "4c", 0.2253, 0.0719, 0.6604], ["N", "4c", 0.0803, 0.6182, 0.3129]], "relaxed_in": "r²SCAN", "before_relaxation": {"source": "a guess, made by putting other elements into another crystal's structure, with its cell estimated from like compounds, by learned potentials and a fit to DFT's volumes", "space_group": "C2", "cell": {"a": 13.591, "b": 8.022, "c": 4.872, "beta": 90.8}, "sites": [["Al", "2a", 0, 0, 0], ["Al", "4c", 0.1136, 0.118, 0.4796], ["Cm", "2a", 0, 0.4104, 0], ["Cm", "4c", 0.2021, 0.7796, 0.0058], ["Si", "2b", 0, 0.7325, 0.5], ["Si", "4c", 0.1682, 0.4959, 0.458], ["O", "4c", 0.0362, 0.1711, 0.751], ["O", "4c", 0.0607, 0.8424, 0.7349], ["O", "4c", 0.116, 0.9832, 0.1984], ["O", "4c", 0.1596, 0.3079, 0.3226], ["O", "4c", 0.1685, 0.4856, 0.7909], ["O", "4c", 0.2276, 0.0663, 0.6663], ["N", "4c", 0.0799, 0.6137, 0.3151]]}}, "values": {"formation_energy_eV_per_atom": -3.065, "energy_above_hull_meV_per_atom": 4, "cohesive_energy_eV_per_atom": 6.53, "band_gap_eV": 3.86, "gap_is_direct": false, "least_direct_gap_eV": 4.07, "density_g_per_cm3": 7.04, "volume_Å3_per_atom": 11.55, "magnetic_order": "ferrimagnetic", "kind_of_order_is_decided_in_this_method": false, "net_moment_μB_per_formula_unit": 7.0, "formation_energy_with_spin_orbit_eV_per_atom": -3.054, "band_gap_with_spin_orbit_eV": 3.6, "dimensions_of_bonding": 3, "is_polar": true, "nearest_neighbours_Å": {"Si–O": 1.63, "Si–N": 1.68, "Al–O": 1.76, "Cm–O": 2.21}, "neighbours": {"Al1": "6 O (2 at 1.84, 2 at 1.91 and 2 at 1.98 Å) [AlO₆ octahedron, angles 85 to 102°]", "Al2": "5 O (4 at 1.76 to 1.85 and 1 at 2.20 Å) [1 more O at 2.69 Å]", "Cm1": "6 O (2 at 2.36, 2 at 2.56 and 2 at 2.75 Å) and 2 N at 2.48 Å", "Cm2": "7 O at 2.21 to 2.91 Å and 1 N at 2.60 Å", "Si1": "2 O at 1.65 Å and 2 N at 1.72 Å [SiO₂N₂ tetrahedron, angles 104 to 115°]", "Si2": "3 O (1 at 1.63 and 2 at 1.65 Å) and 1 N at 1.68 Å [SiO₃N tetrahedron, angles 104 to 116°]", "O1": "3 Al (1 at 1.77, 1 at 1.91 and 1 at 2.20 Å, the nearest two 118° apart) and 1 Cm at 2.36 Å", "O2": "1 Si at 1.65 Å, 1 Al at 1.98 Å (Si–O–Al 126°) and 1 Cm at 2.37 Å", "O3": "2 Al at 1.76 and 1.84 Å (107° apart) and 1 Cm at 2.21 Å", "O4": "1 Si at 1.65 Å, 1 Al at 1.82 Å (Si–O–Al 129°) and 2 Cm at 2.49 and 2.75 Å", "O5": "1 Si at 1.63 Å and 3 Cm (1 at 2.56, 1 at 2.59 and 1 at 2.65 Å)", "O6": "1 Si at 1.65 Å, 1 Al at 1.85 Å (Si–O–Al 129°) and 2 Cm at 2.52 and 2.91 Å", "N": "2 Si at 1.68 and 1.72 Å (123° apart) and 2 Cm at 2.48 and 2.60 Å"}, "shortest_distances_of_other_pairs_Å": {"Al–Al": 2.89, "Si–Si": 2.99, "Al–Si": 3.14, "Cm–Si": 3.2, "Al–Cm": 3.26}, "lowest_mixture_of_other_formulas": [{"formula": "Cm2Si2O7", "space_group": "P4_1", "share_of_atoms": 0.359, "formation_energy_eV_per_atom": -3.35, "structure_is_by_analogy": true}, {"formula": "AlCmO3", "space_group": "R-3c", "share_of_atoms": 0.326, "formation_energy_eV_per_atom": -3.473, "structure_is_by_analogy": true}, {"formula": "Al2O3", "space_group": "R-3c", "share_of_atoms": 0.163, "formation_energy_eV_per_atom": -3.308, "structure_is_from": "the Materials Project"}, {"formula": "Si3N4", "space_group": "P6_3/m", "share_of_atoms": 0.152, "formation_energy_eV_per_atom": -1.283, "structure_is_from": "the Materials Project"}], "energy_above_that_mixture_meV_per_atom": 4}, "notes_on_the_results": {"notes": ["Through its 6 O, Al1 shares edges with 2 Al and 3 Cm, and corners with 2 Al (Al–O–Al 118°) and 2 Si. Through its 5 O, Al2 shares edges with 2 Al and 1 Cm, and corners with 1 Al (Al–O–Al 118°), 5 Cm and 2 Si. Through its 6 O and 2 N, Cm1 shares edges with 3 Al, 4 Cm and 2 Si, and corners with 2 Al and 4 Si. Through its 7 O and 1 N, Cm2 shares edges with 1 Al, 4 Cm and 2 Si, and corners with 4 Al and 4 Si. Through its 2 O and 2 N, Si1 shares corners with 2 Al, 6 Cm and 2 Si (Si–N–Si 123°). Through its 3 O and 1 N, Si2 shares edges with 3 Cm, and corners with 2 Al, 3 Cm and 1 Si (Si–N–Si 123°).", "The formation energy is relative to fcc Al, antiferromagnetic distorted double hcp Cm, diamond Si, O₂ molecules and N₂ molecules.", "The relaxed crystal is itself among the listed phases, one built by analogy with a form of Nd₃Al₃Si₃O₁₂N₂.", "The magnetic order is undecided, since the lowest states are too close to rank with confidence.", "The gap depends on the order: in r²SCAN and on the same k-points, another state, with opposed spins and no net moment, has a gap that is 0.09 eV wider.", "The band gap runs from the top of the valence bands at the zone-boundary point k = (1, 0, 0) in the majority spin to the bottom of the conduction bands at the zone-boundary point k = (1, 0, −0.5) in the other. The least direct gap within one spin lies at a point near k = (0.44, 0.07, −0.42). Here k is in the reciprocal axes of the conventional cell."]}, "run_times": {"relaxation_and_ground_state": ["r²SCAN single point, 6 runs (23 atoms, spin-polarised): from 32 s (24 k-points, light settings) to 89 s (36 k-points) on 4 vCPUs (Intel Xeon), summing to 5.2 min.", "r²SCAN single point, 11 runs (spin-polarised): from 20 s (46 atoms, 12 k-points, light settings) to 84 s (23 atoms, 144 k-points) on 16 vCPUs, summing to 7.0 min.", "r²SCAN relaxation (23 atoms, 36 k-points, spin-polarised, 10 steps): 2.2 min on 16 vCPUs (Intel Xeon).", "r²SCAN single point with band energies, 3 runs (23 atoms, spin-polarised): from 33 s (24 k-points, bands at 15 k-points) to 2.0 min (144 k-points, bands at 49 k-points) on 16 vCPUs, summing to 3.7 min.", "r²SCAN+SOC single point with band energies, 2 runs (23 atoms, 24 k-points): 2.5 min (bands at 15 k-points) and 9.8 min (with a search for the band edges over many further k-points) on 16 vCPUs (Intel Xeon).", "Together these used 7.1 vCPU-hours."]}}